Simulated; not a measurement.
{"formula": "Hf6Al2N", "space_group": "Fm-3m", "property": "electric field gradients and quadrupole couplings", "method": {"name": "r²SCAN", "program": "dft", "known_error": "In our tests on 74 crystals, 83 quadrupole couplings of various elements lay typically 10% from the measured ones, and within 25% four times in five, though small ones can be far off."}, "notes": ["The gradients are for atoms at rest. Vzz is the tensor's principal value of largest size. A coupling is the size of eQVzz/h, for the isotope's tabulated quadrupole moment Q (Stone, IAEA, INDC(NDS)-0833, 2021).", "Spin–orbit coupling is left out, which can move the gradients at and beside Hf. In our tests it moved some heavy elements' by next to nothing, and Bi's in Bi₂Se₃ by over half."], "structure": {"cell": {"a": 8.74}, "sites": [["Hf", "24e", 0.2551, 0, 0], ["Al", "8c", 0.25, 0.25, 0.25], ["N", "4a", 0, 0, 0]], "relaxed_in": "r²SCAN", "starting_structure": "a calculated one from the Alexandria database"}, "values": {"sites": {"Hf": {"Vzz_1e21_V_per_m2": -33.1, "asymmetry": 0.0, "Vzz_axis": "along ⟨100⟩ (towards a neighbouring N)", "isotope": "177Hf", "quadrupole_coupling_size_MHz": 2699, "highest_NQR_line_MHz": 578}, "Al": {"Vzz_1e21_V_per_m2": 0.0}, "N": {"Vzz_1e21_V_per_m2": 0.0}}}, "ground_state": {"method": "r²SCAN", "program": "dft", "energy_above_hull_meV_per_atom": 108, "magnetic_order": "none"}, "notes_on_the_results": {"notes": ["Among the atoms of Hf, Vzz lies along 3 different directions."]}, "run_times": {"this_property": ["r²SCAN single point with electric field gradients, 2 runs (9 atoms): 17 s (11×11×11 k-mesh) and 24 s (13×13×13 k-mesh) on 4 vCPUs (AMD EPYC)."]}}